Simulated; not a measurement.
{"formula": "Ca2Sb2S5", "space_group": "P2_1/c", "property": "point defect", "of": {"defect": "Ca on Sb's site", "site": ["Sb", "4e", 0.3846, 0.6596, 0.9467]}, "method": {"name": "r²SCAN+rVV10 supercell at one k-point, searched from several starting structures in PBEsol, corrected for its size, and set against HSE06's band edges", "program": "VASP 6.6.1, with our DFT code for the band edges and the permittivity, and pydefect 0.10.1 for the correction"}, "notes": ["Charges from +1 to −1 were calculated, in a supercell of 72 atoms whose images lie 11.4 Å apart. There, at one mean-value k-point, away from Γ, VASP relaxed twelve defect structures with PBEsol, and then, with r²SCAN+rVV10, the best at each charge that the defect held. A relaxation stops, often at its first step in the second functional, once it is predicted to gain under 4 meV more in the first or 8 meV in the second, and that gain is counted. One that runs out of steps may have up to 50 meV left. The size correction (after Kumagai and Oba) uses a static permittivity of 12.1 to 19.0 by axis. Of two sites it is on the one that is lowest at a charge of −1, by 0.05 eV in PBEsol. Its other charges were started only there, and on another site its levels may differ.", "This Ca has no valence electron left to give once the defect's charge is −1, so at +1 the further holes are on the host's atoms. Only the nearest neighbours are listed, so longer bonds may be left out.", "The remaining notes are on the crystal's structure and ground state.", "The gap in r²SCAN+rVV10 is typically 20 to 30% too narrow, by our tests."], "caution": "Some of these results are doubtful; see the notes after them.", "structure": {"cell": {"a": 15.04, "b": 5.689, "c": 11.33, "beta": 111.17}, "sites": [["Ca", "4e", 0.1059, 0.2211, 0.3068], ["Ca", "4e", 0.3342, 0.231, 0.1672], ["Sb", "4e", 0.124, 0.7421, 0.5721], ["Sb", "4e", 0.3846, 0.6596, 0.9467], ["S", "4e", 0.0976, 0.7225, 0.2754], ["S", "4e", 0.1209, 0.191, 0.0633], ["S", "4e", 0.2983, 0.7309, 0.1581], ["S", "4e", 0.3044, 0.2206, 0.4033], ["S", "4e", 0.4998, 0.0111, 0.6534]], "relaxed_in": "r²SCAN+rVV10", "starting_structure": "a measured one from the Crystallography Open Database"}, "values": {"host_band_gap_eV": 2.14, "stable_charges": [1, -1], "further_charges_may_be_stable": true, "transition_levels": [{"charges": "+1/-1", "above_valence_band_eV": 0.35, "below_conduction_band_eV": 1.79}], "formation_energy_with_fermi_level_at_valence_band_top_eV": {"+1": 0.98, "-1": 1.69}, "formation_energy_with_fermi_level_in_mid_gap_eV": 0.62, "growth_for_these_energies": {"favours_the_defect": "most", "chemical_potentials_from_elements_at_0_K_eV": {"Ca": -4.97, "Sb": -0.8}, "in_equilibrium_with": ["elemental S", "solid CaS from the Materials Project", "solid Sb₂S₃ from the Materials Project"]}, "opposite_growth": {"chemical_potentials_from_elements_at_0_K_eV": {"Ca": -4.44, "Sb": 0.0}, "in_equilibrium_with": ["elemental Sb", "solid CaS from the Materials Project", "solid Sb₂S₃ from the Materials Project"], "adds_to_formation_energy_eV": 0.27}}, "ground_state": {"method": "r²SCAN+rVV10", "program": "our DFT code", "energy_above_hull_meV_per_atom": 1, "magnetic_order": "none"}, "notes_on_the_results": {"notes": ["Aligned by the mean electrostatic potential, HSE06's valence-band top lies 0.21 eV below r²SCAN+rVV10's, and its conduction-band bottom 0.21 eV above r²SCAN+rVV10's, whose gap is 1.72 eV with the supercell's settings. These values leave out spin–orbit coupling, which narrows the ground state's gap by 0.05 eV. Unless it is said below, a deep level stays put while those edges move, so its depth changes by that edge's shift.", "The level (+1/−1) takes more than one electron at once, but there the charge 0 lies 0.07 eV higher with its hole self-trapped (and its self-interaction taken out), so near that a negative U isn't shown.", "At a charge of −1, it has 6 S at 2.73 to 3.11 Å, where Sb had 5 S at 2.44 to 3.14 Å, and lies 0.5 Å off the site. At a charge of +1, it has 7 S at 2.79 to 3.24 Å, where Sb had 4 S at 2.44 to 3.14 Å, and lies 0.8 Å off the site, and one S atom has moved 1.1 Å off its site, and two S have formed a bond of 2.09 Å.", "The following capture's numbers are only for information, and aren't settled, since one of its two states is never stable. At a charge of 0 the defect can capture an electron from the conduction-band bottom, which frees 1.86 eV. The atoms then move, by 4.6 amu^½ Å in mass-weighted distance, and give 0.83 eV to phonons, so the emission peaks at 1.03 eV. Of that relaxation, 0.13 eV is the correction for the cell's size, mostly for the ions' polarisation beyond it. The motion and its forces are only those within the cell. By the forces that set off that motion, the phonons' mean energy is 27 meV, and so the Huang–Rhys factor is 31. That makes the band 0.35 eV wide at half its height in the cold, and 0.51 eV at 300 K. The two states' parabolas cross 0.32 eV up, which is the classical barrier to capture without light. Any error in HSE06's gap passes into these energies. This capture is at the level (0/−1), 0.28 eV above the valence-band top and 1.86 eV below the conduction-band bottom. That isn't among the levels above, since the state at a charge of 0 misses being stable by 0.07 eV where it comes nearest. In that state the hole traps itself. It is shared by two S, which close from 3.66 to 3.10 Å and hold 45% and 35% of its orbital.", "With the Fermi level at the valence-band top, the formation energy is 1.41 eV at a charge of 0. By these runs that charge is never stable.", "With the Fermi level less than 0.45 eV below the conduction-band bottom its energy is below zero, so it would form until it had pushed the Fermi level back."], "on_the_method": {"known_error": "This sort of defect wasn't checked systematically, but donors' levels deeper than 0.1 eV were 0.4 eV from measured ones on average, and anion vacancies' 0.6 eV; formation energies were 0.5 eV off for Schottky and Frenkel pairs, nearly all in halides, and a like calculation of neutral oxygen vacancies was 0.8 eV off."}}, "run_times": {"this_property": ["Our DFT code, r²SCAN single point (36 atoms, 12 k-points): 28 s on 4 vCPUs (AMD EPYC).", "Our DFT code, r²SCAN single point (36 atoms, 48 k-points): 23 s on 16 vCPUs (AMD EPYC).", "Our DFT code, r²SCAN single point with band energies, 6 runs (36 atoms, 12 k-points): from 13 s (bands at 10 k-points) to 52 s (bands at 60 k-points) on 16 vCPUs (AMD EPYC), summing to 2.6 min.", "Our DFT code, HSE06 single point with band energies (36 atoms, 12 k-points, bands at 2 k-points): 3.6 min on 32 vCPUs (Intel Xeon).", "Our DFT code, r²SCAN single point with band energies (36 atoms, 30 k-points, bands at 4 k-points): 25 s on 16 vCPUs (Intel Xeon).", "Our DFT code, r²SCAN DFPT Γ-point phonons, permittivity and Born charges with their ground state (36 atoms, 18 k-points): 92 min on 16 vCPUs (Intel Xeon).", "pydefect, finite-size charge corrections, 18 runs: 2 to 4 s each on 4 vCPUs (AMD EPYC), summing to 43 s.", "Its runs, timed or not, include those on the perfect crystal, and any on an element, but not those behind its hull of competing phases."]}}